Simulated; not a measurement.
{"material": "ZnO with Be on 4.17% of the cation sites, stress-free", "series": ["ZnO with 2 X on cation sites, in a cell of 48 formula units, stress-free: the element X changes", "ZnO with n Be on cation sites, in a cell of 48 formula units, stress-free: the number n changes"], "method": "Plane-wave PAW DFT in our DFT code, with static nuclei, in a neutral periodic cell of 48 formula units, Zn46Be2O48. Structures were searched with the learned potential PET-MAD, which also proposed the steps, and relaxed on r²SCAN+rVV10's forces at the k-point (¼, ¼, ¼). Values in r²SCAN, PBEsol and LDA are each relaxed again in that functional, on its own lattice, and HSE06's are single points on the r²SCAN+rVV10 structures. Energies, gaps and charges are taken on four k-points that include Γ, after a search for lower electronic states, which also tries spin in the main method, and in the others if the gap is narrow. A gap is between the last filled and the first empty level there, a defect's included. The smooth cutoff is centred at 570 eV, or 510 eV in HSE06. The cell's size and c/a are free, and it keeps its hexagonal or cubic shape. The cations are in one fixed quasi-random arrangement. Coordinations are Hoppe's effective ones, with their weighted bond lengths. The layered structure is the wurtzite's own cell, relaxed with each column's mean buckling held at zero, so it needn't be a minimum. Rock salt and zinc blende have a quasi-random arrangement of their own. Two cells' levels are lined up by the mean electrostatic potential at their O atoms. There is no vibrational, surface or interface energy.", "known_errors": ["The checks against measurements give mean differences, for r²SCAN+rVV10 unless another method is named. Our marks were set beforehand. A value's is in brackets, and changes between compositions or stresses have to be within 50% of their size, with 80% going the right way.", "The lattice constant a, against AlScN and GaScN films: 0.8% off on 13 values (mark 1%); the changes are 31% off; 9 of 9 go the right way. This met our marks.", "The ratio c/a, against AlScN, AlBN, GaScN and ZnMgO films: 0.9% off on 20 values (mark 1.5%); the changes are 33% off; 12 of 12 go the right way. This met our marks.", "The HSE06 gap, against AlScN, AlBN, AlYN and ZnMgO films: 12% off on 13 values (mark 10%); the changes are 39% off; 7 of 8 go the right way. This missed our marks.", "The dopant's share past which rock salt is lower than wurtzite, against where it first appears in films: 33% off on 4 values (mark 25%). This missed our marks. It's 49% against 35 to 40% in AlScN, 37% against 58% in ZnMgO, and 19% against 30% in AlCrN.", "Other dopants weren't checked, nor the effects of vacancies or strain.", "VASP's r²SCAN+rVV10 differs by 1% on 7 energies (of 339 meV per formula unit on average).", "In undoped crystals, on 33 energies (of 350 meV per formula unit on average), the differences from the RPA are 3% for r²SCAN+rVV10, 5% for r²SCAN, 9% for PBEsol, 6% for LDA and 4% for HSE06.", "A doped cell's stress-free phases are searched twice, the second time harder. So a lower form may remain.", "Another quasi-random arrangement of the dopants changed 36 energies between phases by 5% on average, and 27 meV per formula unit at most."], "energy_over_the_wurtzite_phase_meV_per_formula_unit": {"layered hexagonal (held flat)": {"r²SCAN+rVV10": 128.1, "r²SCAN": 137.2, "PBEsol": 139.2, "LDA": 143.8, "HSE06": 147.4, "methods_agree_on_the_sign": "yes"}, "rock salt": {"r²SCAN+rVV10": 192.9, "r²SCAN": 241.2, "PBEsol": 257.3, "LDA": 253.9, "HSE06": 291.6, "methods_agree_on_the_sign": "yes"}, "zinc blende": {"r²SCAN+rVV10": 15.6, "r²SCAN": 16.2, "PBEsol": 12.3, "LDA": 11.4, "HSE06": 21.1, "methods_agree_on_the_sign": "yes"}}, "lowest_of_these": {"r²SCAN+rVV10": "wurtzite", "r²SCAN": "wurtzite", "PBEsol": "wurtzite", "LDA": "wurtzite", "HSE06": "wurtzite"}, "changes": {"from": "ZnO, stress-free", "the layered hexagonal (held flat) phase's energy over the wurtzite phase's, in meV per formula unit": {"r²SCAN+rVV10": 20.5, "r²SCAN": 18.4, "PBEsol": 17.5, "LDA": 19.4, "HSE06": 16.2, "methods_agree_on_the_sign": "yes"}, "the rock salt phase's energy over the wurtzite phase's, in meV per formula unit": {"r²SCAN+rVV10": 41.2, "r²SCAN": 35.3, "PBEsol": 33.1, "LDA": 37.2, "HSE06": 28.2, "methods_agree_on_the_sign": "yes"}, "the zinc blende phase's energy over the wurtzite phase's, in meV per formula unit": {"r²SCAN+rVV10": -1.8, "r²SCAN": -1.8, "PBEsol": -1.7, "LDA": -1.8, "HSE06": -1.8, "methods_agree_on_the_sign": "too close to tell"}, "the wurtzite phase's gap, in eV": {"r²SCAN+rVV10": 0.13, "r²SCAN": 0.12, "PBEsol": 0.12, "LDA": 0.13, "HSE06": 0.12, "methods_agree_on_the_sign": "yes"}, "the wurtzite phase's last filled and first empty levels, in eV": {"HSE06": [-0.03, 0.09]}}, "phases": {"wurtzite": {"search": "PET-MAD relaxed 51 starts, of which 51 kept this phase, and r²SCAN+rVV10 refined 2.", "r²SCAN+rVV10": {"a_A": 3.201, "c_A": 5.162, "c_over_a": 1.613, "mean_u": 0.3792, "least_and_most_buckling_of_a_column_A": [0.61, 0.77], "volume_per_cation_site_A3": 22.9, "by_element": {"Zn": {"coordination": 4.0, "bond_A": 1.965, "bader_charge_e": 1.29}, "Be": {"coordination": 4.0, "bond_A": 1.691, "bader_charge_e": 1.77}, "O": {"coordination": 3.9, "bond_A": 1.944, "bader_charge_e": -1.31}}}, "r²SCAN": {"a_A": 3.211, "c_A": 5.177}, "PBEsol": {"a_A": 3.205, "c_A": 5.178}, "LDA": {"a_A": 3.164, "c_A": 5.119}, "gap_eV": {"r²SCAN+rVV10": 1.34, "r²SCAN": 1.38, "PBEsol": 0.84, "LDA": 0.94, "HSE06": 2.69}}, "layered hexagonal (held flat)": {"r²SCAN+rVV10": {"a_A": 3.376, "c_A": 4.478, "c_over_a": 1.327, "mean_u": 0.5, "least_and_most_buckling_of_a_column_A": [0.0, 0.0], "volume_per_cation_site_A3": 22.09, "by_element": {"Zn": {"coordination": 4.3, "bond_A": 2.014, "bader_charge_e": 1.31}, "Be": {"coordination": 3.0, "bond_A": 1.645, "bader_charge_e": 1.77}, "O": {"coordination": 4.0, "bond_A": 1.978, "bader_charge_e": -1.33}}}, "r²SCAN": {"a_A": 3.38, "c_A": 4.513}, "PBEsol": {"a_A": 3.374, "c_A": 4.52}, "LDA": {"a_A": 3.338, "c_A": 4.446}, "gap_eV": {"r²SCAN+rVV10": 1.58, "r²SCAN": 1.61, "PBEsol": 1.08, "LDA": 1.2, "HSE06": 2.86}, "last_filled_and_first_empty_levels'_shifts_from_the_wurtzite_phase_eV": {"HSE06": [-0.14, 0.03]}}, "rock salt": {"search": "PET-MAD relaxed 51 starts, of which 51 kept this phase, and r²SCAN+rVV10 refined 5.", "r²SCAN+rVV10": {"a_A": 4.249, "volume_per_cation_site_A3": 19.18, "by_element": {"Zn": {"coordination": 5.9, "bond_A": 2.122, "bader_charge_e": 1.34}, "Be": {"coordination": 3.0, "bond_A": 1.612, "bader_charge_e": 1.76}, "O": {"coordination": 5.2, "bond_A": 2.058, "bader_charge_e": -1.35}}}, "r²SCAN": {"a_A": 4.263}, "PBEsol": {"a_A": 4.26}, "LDA": {"a_A": 4.207}, "gap_eV": {"r²SCAN+rVV10": 1.65, "r²SCAN": 1.64, "PBEsol": 0.96, "LDA": 1.19, "HSE06": 2.86}, "last_filled_and_first_empty_levels'_shifts_from_the_wurtzite_phase_eV": {"HSE06": [0.05, 0.22]}}, "zinc blende": {"search": "PET-MAD relaxed 51 starts, of which 51 kept this phase, and r²SCAN+rVV10 refined 2.", "r²SCAN+rVV10": {"a_A": 4.506, "volume_per_cation_site_A3": 22.87, "by_element": {"Zn": {"coordination": 4.0, "bond_A": 1.964, "bader_charge_e": 1.28}, "Be": {"coordination": 4.0, "bond_A": 1.686, "bader_charge_e": 1.76}, "O": {"coordination": 3.9, "bond_A": 1.942, "bader_charge_e": -1.3}}}, "r²SCAN": {"a_A": 4.519}, "PBEsol": {"a_A": 4.514}, "LDA": {"a_A": 4.458}, "gap_eV": {"r²SCAN+rVV10": 1.25, "r²SCAN": 1.29, "PBEsol": 0.75, "LDA": 0.85, "HSE06": 2.57}, "last_filled_and_first_empty_levels'_shifts_from_the_wurtzite_phase_eV": {"HSE06": [0.0, -0.11]}}}, "r²SCAN+rVV10_structure_of_the_wurtzite_phase": {"cell_A": [[9.603, 0.0, 0.0], [0.0, 11.088, 0.0], [0.0, 0.0, 10.323]], "fractional_positions": {"Zn": "0.0006 0.9981 0.0008; 0.1688 0.2476 0.0008; 0.9968 0.1659 0.2483; 0.1673 0.4144 0.2502; 0.0040 0.9985 0.4989; 0.1705 0.2418 0.4984; 0.9990 0.1663 0.7508; 0.1669 0.4147 0.7490; 0.0006 0.5002 0.9994; 0.1669 0.7528 0.0006; 0.9959 0.6681 0.2494; 0.1703 0.9191 0.2579; 0.0034 0.5010 0.4999; 0.1711 0.7561 0.4997; 0.9997 0.6686 0.7507; 0.1713 0.9196 0.7431; 0.3345 0.9990 0.9990; 0.4984 0.2498 0.0005; 0.3365 0.1614 0.2563; 0.5030 0.4221 0.2497; 0.4962 0.2446 0.4990; 0.3342 0.1614 0.7435; 0.5022 0.4167 0.7503; 0.3332 0.5003 0.9987; 0.5035 0.7505 0.0078; 0.3385 0.6675 0.2479; 0.5007 0.9125 0.2567; 0.3330 0.4997 0.5010; 0.4999 0.7537 0.4927; 0.3354 0.6677 0.7513; 0.4959 0.9167 0.7433; 0.6648 0.9984 0.9993; 0.8324 0.2519 0.9996; 0.6668 0.1669 0.2494; 0.8293 0.4246 0.2500; 0.6610 0.9994 0.4997; 0.8332 0.2522 0.4997; 0.6671 0.1663 0.7501; 0.8313 0.4196 0.7496; 0.6658 0.5046 0.0081; 0.8295 0.7474 0.0081; 0.8291 0.9103 0.2500; 0.6636 0.5053 0.4930; 0.8292 0.7471 0.4941; 0.6658 0.6675 0.7491; 0.8332 0.9143 0.7506", "Be": "0.3344 0.9994 0.5010; 0.6654 0.6681 0.2528", "O": "0.9985 0.9952 0.1926; 0.1696 0.2454 0.1919; 0.9985 0.1658 0.4384; 0.1684 0.4111 0.4408; 0.9991 0.9994 0.6894; 0.1668 0.2479 0.6888; 0.9992 0.1660 0.9419; 0.1667 0.4150 0.9399; 0.0014 0.5006 0.1899; 0.1670 0.7521 0.1923; 0.0038 0.6700 0.4399; 0.1883 0.9284 0.4488; 0.0007 0.5010 0.6905; 0.1679 0.7503 0.6902; 0.9986 0.6689 0.9424; 0.1677 0.9182 0.9342; 0.3372 0.9962 0.1874; 0.4987 0.2527 0.1918; 0.3344 0.1432 0.4476; 0.4983 0.4129 0.4398; 0.3345 0.9993 0.6642; 0.5003 0.2499 0.6894; 0.3343 0.1647 0.9345; 0.5028 0.4177 0.9417; 0.3327 0.5004 0.1889; 0.5213 0.7416 0.1998; 0.3332 0.6660 0.4380; 0.4790 0.9272 0.4474; 0.3339 0.5002 0.6914; 0.5006 0.7494 0.6830; 0.3355 0.6691 0.9428; 0.4991 0.9141 0.9349; 0.6645 0.9989 0.1906; 0.8315 0.2557 0.1903; 0.6671 0.1664 0.4393; 0.8335 0.4201 0.4400; 0.6668 0.9992 0.6900; 0.8333 0.2517 0.6905; 0.6661 0.1660 0.9409; 0.8301 0.4197 0.9411; 0.6651 0.5238 0.1998; 0.8116 0.7380 0.1997; 0.6633 0.6699 0.4158; 0.8322 0.9172 0.4405; 0.6657 0.5021 0.6836; 0.8325 0.7488 0.6846; 0.6657 0.6674 0.9374; 0.8330 0.9135 0.9423"}}, "run_times": ["one phase's search with PET-MAD, and its r²SCAN+rVV10 relaxations in our DFT code, 6 runs (96 atoms): 59 to 509 s each on 8 vCPUs (AMD EPYC, Intel Xeon).", "one route's r²SCAN+rVV10 relaxations and elastic bands in our DFT code, with starts and steps from PET-MAD (96 atoms): 733 s on 8 vCPUs (AMD EPYC).", "r²SCAN+rVV10 single points in our DFT code, with a search for lower electronic states and Bader charges (96 atoms): 484 s on 8 vCPUs (AMD EPYC).", "the phases, bands and saddle relaxed again in r²SCAN, in our DFT code, with steps from PET-MAD (96 atoms): 405 s on 8 vCPUs (AMD EPYC).", "r²SCAN single points in our DFT code, with a search for lower electronic states (96 atoms): 272 s on 8 vCPUs (Intel Xeon).", "the phases, bands and saddle relaxed again in PBEsol, in our DFT code, with steps from PET-MAD (96 atoms): 281 s on 8 vCPUs (AMD EPYC).", "PBEsol single points in our DFT code, with a search for lower electronic states (96 atoms): 93 s on 8 vCPUs (AMD EPYC).", "the phases, bands and saddle relaxed again in LDA, in our DFT code, with steps from PET-MAD (96 atoms): 286 s on 8 vCPUs (AMD EPYC).", "LDA single points in our DFT code, with a search for lower electronic states (96 atoms): 79 s on 8 vCPUs (AMD EPYC).", "HSE06 single points in our DFT code, with a search for lower electronic states (96 atoms): 39 s on one H100."]}